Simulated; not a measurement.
{"defect": "a dangling bond on N, backed by three Ga", "passivant": "Se in place of the N", "place": "1.2 Å into the Al₀.₂₅Ga₀.₇₅N from interface 2, the N face, (000-1), of Al₀.₂₅Ga₀.₇₅N under Al₂O₃", "stack": "Al₂O₃ on Al₀.₂₅Ga₀.₇₅N(0001)", "series": ["one dangling bond's passivants (at H166, a dangling bond on N, backed by three Ga) in a stack of Al₂O₃ on Al₀.₂₅Ga₀.₇₅N(0001), by the passivant", "Se in place of the N on the dangling bonds in a stack of Al₂O₃ on Al₀.₂₅Ga₀.₇₅N(0001)", "Se in place of the X (X is the site's own atom), at the dangling bond that H166 leaves in a stack of Al₂O₃ on Al₀.₂₅Ga₀.₇₅N(0001), and in stacks of the same bonding, by the channel's share of Al"], "model": "The clean cell has 285 atoms and is 11.5 × 11.5 Å in the plane. It repeats 13 Å of Al₀.₂₅Ga₀.₇₅N and 11 Å of amorphous Al₂O₃, with no vacuum. The cell is a periodic stack of 13 Å of Al₀.₂₅Ga₀.₇₅N(0001), at GaN's r²SCAN lattice in the plane, and 11 Å of amorphous Al₂O₃, of about 3.2 g/cm³. The alloy's Al atoms lie at random, while its band edges are those of an ordered crystal. The channel's two faces have 12 N–Al, 10 Ga–O, 4 Al–O, 3 N–H and 1 Ga–H bonds. The film has just enough oxygen to close every shell. The learned potentials NEP89 and PET-MAD melted the film and cooled it over about 110 ps, with restraints that kept the faces' chosen bonds, the layers and a small dipole, and hindered its crystallising. It was chosen from several such quenches for a clean gap and a weak field in the channel, in r²SCAN, as Al₂O₃ on GaN(0001), whose elements were then changed. r²SCAN made and undid 24 defects in it, to let it settle, and relaxed its atoms and its period. A real interface has many local structures, and this is only one model. The disorder of so small a cell leaves a built-in field of about 0.6 V/nm in the film, in HSE06, which shifts its levels with depth. The Al₂O₃ has partly ordered, following the crystal, with its O in five planes, so it is no true glass, though its band edges are taken as the glass's.", "method": "Plane-wave PAW DFT in our DFT code, with waves that fade out about a cutoff of 510 eV and end at 561, the one k-point (¼, ¼, ¼) and 0.01 eV of Gaussian smearing. The meta-GGA r²SCAN and the screened hybrid HSE06 each relaxed all the atoms, at a fixed lattice. The learned potential PET-MAD, which knows no charge, relaxed 11 starts of the bare defect and 17 with the passivant, and proposed their forms. Rough neutral single points, and then the relaxed states' orbitals, suggested which charges could be stable with the Fermi level between about -1.0 and 4.4 eV on HSE06's scale below. No charge past ±4 was tried, nor past ±2 in a cell that differs from the clean one only by an O atom or an added H. r²SCAN relaxed the likeliest forms, and any that were built by rule, with the charge +4, +3, +2, +1, 0 or −1 when bare and +4, +3 or 0 with the passivant. HSE06 relaxed the lowest of them, and further starts. Each charge's lowest state was then solved again with a free spin and a search for lower electronic states. A charge counts only if it stays at the defect, and its periodic images are removed by this study's own solution of Komsa and Pasquarello's model for layered dielectrics. The single points are only of the charges that HSE06 holds. So small a cell can't show a shallow level. A layer's band edges are calculated apart, in the same functional on a k-mesh, and lined up by the potential at its inner atoms. They are the bulk material's, and lack a thin layer's confinement, though a monolayer's are those of the lone sheet. A crystal's have r²SCAN's shift from spin–orbit coupling, which nothing else has, and a glass's lie in the tails of its bands. No energy has vibrations or temperature.", "known_errors": "Against 10 measured activation energies of H₂'s reaction with dangling bonds and of the H's loss, with zero-point terms, HSE06 was 0.35 eV off on average (16% of their size). That missed our marks, but beat predicting no change between like cases. The others' mean misses were: HISS 0.36 eV (17%), r²SCAN 0.39 eV (18%). At the Si and Ge of a channel, its barriers counted from H₂ in the gas were on average 0.33 eV too low (21%), and its energies to free an H atom 0.48 eV too high (18%). Some of the measured barriers count from H₂ dissolved in the oxide, which could move that first error by 0.1 eV (6%) either way. Those are all in Si, SiGe, SiC or SiO₂, and no other material's, passivant's or step's energy was checked. r²SCAN's anharmonic X–H stretches were on average 2.6% from 12 measured ones, some of them on free surfaces. That failed our check, as it did no better between like cases than predicting no change. Against 10 measured levels of dangling bonds at Si and SiC under SiO₂, HSE06 was 0.58 eV off on average (28% of the gap). That failed our check, as it did no better between like cases than predicting no change. On Si its +1/0 levels were on average 0.31 eV too low (28%), and its 0/−1 levels 0.13 eV too high (12%). On SiC those of a C adatom over a second-layer C, which may not be the measured centre, were 2.01 eV too high (62%). On the hollow site, which was tried afterwards, its +1/0 level was 0.43 eV too low (13%), and its 0/−1 level 0.92 eV too high (28%). Against 46 measured levels of main-group defects in bulk crystals, placed in the middle of such stacks' channels, HSE06 gave a value for 43, and was 0.13 eV off on average (7% of the gap). That missed our marks, but beat predicting no change between like cases. Against 24 measured levels of transition metals placed likewise, HSE06 was 0.18 eV off on average (13% of the gap). That passed our check. Against 9 measured levels in insulators, which are less surely assigned, HSE06 gave a value for 7, and was 0.54 eV off on average (8% of the insulator's calculated gap), mostly too low. That missed our marks, but beat predicting no change between like cases. Against 36 measured valence offsets at insulators, HSE06 was 0.73 eV off on average (36% of their size), mostly too low. That missed our marks, but beat predicting no change between like cases. HSE06's isotropic hyperfine couplings were a median of 22% from 9 measured ones. That missed our marks, but beat predicting no change between like cases. This stack's HSE06 barrier for holes from Al₀.₂₅Ga₀.₇₅N into amorphous Al₂O₃, at its (0001) face, is 0.77 eV (77%) under the median of 2 laboratories' measurements. This stack's HSE06 barrier for electrons from Al₀.₂₅Ga₀.₇₅N into amorphous Al₂O₃, at its (0001) face, is 0.64 eV (30%) under one laboratory's measurement. A 4×4 k-mesh moved r²SCAN's formation energies of seven defects by up to 0.03 eV (about 1%) in a stack on Si that is 12 Å wide, and a Si vacancy's by 0.18 eV (about 5%) in one of 11 Å. The search for forms had one round unless the method says two, and it can miss a lower one, above all in a glass. After one round, a harder search put some charge over 0.1 eV lower in r²SCAN in 18 of 70 random defects, by 0.55 eV on average (19% of those formation energies) and up to 1.3. After two, a third round did so in 8 of 50 others, by 0.47 eV on average (23% of those formation energies) and up to 1.0. A state with fewer than two unpaired electrons had our DFT code's light search for lower electronic states, and its standard one lowered none of 180 such states. In 139 defects, VASP's r²SCAN levels on the same structures differed by 0.02 eV on average (0.8% of the first layer's HSE06 gap). In 73 cases drawn at random, a wider search from another seed found a passivated form over 0.1 eV lower in r²SCAN for 21, by up to 3.44 eV (74% of its binding energy). In 69 cases, VASP's r²SCAN binding energy on the same structures differed by 0.03 eV on average (0.5%).", "notes": ["With the passivant: Other charges were tried only in r²SCAN, which gave none that HSE06 took up. This cell can't show a shallow level."], "conventions": "Edges, levels and orbitals count from each functional's own valence edge of Al₀.₂₅Ga₀.₇₅N, where that layer comes nearest to the bare defect. A built-in field makes that edge vary with depth, which moves any energy that changes the charge. A binding energy is what it takes to remove the passivant, and a reaction energy is negative where passivation gives energy off. A solid element has its r²SCAN structure, a dense k-mesh, and no spin unless it's Cr, Mn, Fe, Co or Ni. An energy at an edge or at mid-gap has the Fermi level there in Al₀.₂₅Ga₀.₇₅N, and each defect in its lowest held charge. Atoms keep their numbers in the clean stack, added ones follow those, and z runs across the layers. Each near atom is at its periodic image nearest the defect, so a bond may cross the cell's edge. An IAO charge is an atom's charge in our DFT code's intrinsic atomic orbitals.", "band_edges_eV": {"HSE06": {"Al₀.₂₅Ga₀.₇₅N": {"valence": 0.0, "conduction": 3.71}, "amorphous Al₂O₃": {"valence": -1.03, "conduction": 4.41}}, "HISS": {"Al₀.₂₅Ga₀.₇₅N": {"valence": 0.0, "conduction": 4.6}, "amorphous Al₂O₃": {"valence": -1.26, "conduction": 5.24}}, "TASK": {"Al₀.₂₅Ga₀.₇₅N": {"valence": 0.0, "conduction": 3.67}, "amorphous Al₂O₃": {"valence": -0.84, "conduction": 5.27}}, "r²SCAN": {"Al₀.₂₅Ga₀.₇₅N": {"valence": 0.0, "conduction": 2.89}, "amorphous Al₂O₃": {"valence": -0.76, "conduction": 3.61}}, "G₀W₀ from HSE06, in the bulk crystal, on HSE06's scale, with no like correction to the defect's levels": {"known_error": "G₀W₀'s edges aren't shown to be better than the hybrids'. It has no vertex terms or vibrations, its gap of Si is 1.41 eV, or 26% over the 1.12 measured at room temperature, and a start from r²SCAN made seven crystals' gaps 6 to 15% narrower.", "Al₀.₂₅Ga₀.₇₅N": {"valence": -0.83, "conduction": 3.65}}}, "reaction_energy_at_mid-gap_eV": {"exchanging atoms with trigonal Se and N₂ molecules": {"HSE06": -1.36, "HISS": -1.43, "r²SCAN": -1.04}}, "effect on the gap of Al₀.₂₅Ga₀.₇₅N": {"bare, it has a deep level in the gap; with the passivant, it is neutral across the gap": ["HSE06", "HISS", "r²SCAN"]}, "lowest_held_charges_as_the_Fermi_level_rises_through_that_gap": {"bare": {"HSE06": ["0", "−1"], "HISS": ["0", "−1"], "TASK": ["0", "−1"], "r²SCAN": ["0", "−1"]}, "passivated": {"HSE06": ["0"], "HISS": ["0"], "r²SCAN": ["0"]}}, "charge_transition_levels_eV": {"bare": {"0/−1": {"HSE06": 1.53, "HISS": 1.99, "TASK": 0.96, "r²SCAN": 0.99}}, "passivated": "No deep level was found."}, "agreement_of_the_functionals": {"all_give_the_reaction_with_the_elements_one_sign": true, "all_give_one_effect_on_the_gap": true}, "bare_at_mid-gap_in_HSE06": [{"charge": "−1", "net_spin_moment_mu_B": 0, "atoms": [{"atom": "N1", "bonds_angstrom": {"Ga16": 1.864, "Ga17": 1.866, "Ga28": 1.875}, "bond_angles_degrees": [112.2, 113.4, 114.5], "iao_charge": -0.91, "iao_charge_in_the_clean_stack": -0.82}], "largest_move_of_a_host_atom_angstrom": {"within 5 Å": 0.09, "beyond": 0.05}, "localised_orbitals": [{"eV": 0.99, "spin": "both", "filling": 1.0, "share_on_the_near_atoms": 0.91, "largest_shares": {"N1": 0.64}}], "included_correction_for_periodic_images_eV": 0.11}], "passivated_in_HSE06": [{"charge": "0", "net_spin_moment_mu_B": 0, "atoms": [{"atom": "Se286", "bonds_angstrom": {"Ga17": 2.37, "Ga16": 2.374, "Ga28": 2.387}, "bond_angles_degrees": [94.5, 96.0, 97.3], "iao_charge": -0.06}], "new_bonds_angstrom": {"Ga16–Se286": 2.37, "Ga17–Se286": 2.37, "Ga28–Se286": 2.39}, "largest_move_of_a_host_atom_angstrom": {"within 5 Å": 0.16, "beyond": 0.05}, "included_correction_for_periodic_images_eV": 0.0, "near_atoms_angstrom": {"Se286": [0.0, 0.0, 0.0], "Ga17": [1.98, 0.53, 1.18], "Ga16": [-0.46, -1.95, 1.27], "Ga28": [-1.47, 1.43, 1.21], "O210": [-2.32, -0.71, -1.8], "O190": [0.54, 2.4, -1.85], "O254": [1.63, -1.64, -2.07], "N3": [2.21, 2.36, 0.59], "N5": [0.92, -3.12, 0.53], "N10": [-3.17, 0.73, 0.62], "N15": [-2.31, -2.26, 0.79], "N2": [3.21, -0.82, 0.47], "N13": [-0.9, 3.18, 0.59], "Al259": [-2.32, -2.3, -1.03], "Al223": [2.22, 2.34, -1.3], "Al179": [-3.2, 0.82, -1.28], "Al220": [0.91, -3.21, -1.43]}}], "charges_tried_and_not_held_with_the_passivant": {"r²SCAN": {"+4": "a hole lay in the stack's own filled states, wholly or in part", "+3": "the charge or a change of bonds went elsewhere in the stack"}}, "run_times": ["r²SCAN relaxation in our DFT code, 8 runs (284 to 285 atoms): 55 to 887 s each on 16 vCPUs (AMD EPYC, Intel Xeon).", "search of the defect's forms with the learned potential PET-MAD, 2 runs (284 atoms): 152 to 153 s each on 16 vCPUs (Intel Xeon).", "r²SCAN single point with a search for lower states in our DFT code, 5 runs (284 to 285 atoms): 111 to 1,174 s each on 16 vCPUs (AMD EPYC, Intel Xeon).", "r²SCAN rough single points on the proposed forms in our DFT code, 3 runs (284 atoms): 46 to 159 s each on 16 vCPUs (AMD EPYC, Intel Xeon).", "HSE06 relaxation in our DFT code (285 atoms): 322 s on 16 vCPUs (AMD EPYC).", "HSE06 single point with a search for lower states in our DFT code, 4 runs (284 to 285 atoms): 36 to 51 s each on one H200.", "HSE06 relaxation in our DFT code, 3 runs (284 atoms): 18 to 29 s each on one H200.", "HISS single point with a search for lower states in our DFT code, 3 runs (284 to 285 atoms): 59 to 69 s each on one H200.", "TASK single point with a search for lower states in our DFT code, 3 runs (284 to 285 atoms): 141 to 321 s each on 16 vCPUs (AMD EPYC, Intel Xeon).", "r²SCAN relaxation in our DFT code, 5 runs (284 atoms): 12 to 32 s each on one H100.", "r²SCAN single point with a search for lower states in our DFT code (284 atoms): 14 s on one H100.", "HSE06 relaxation in our DFT code (284 atoms): 16 s on one H100.", "HSE06 single point with a search for lower states in our DFT code (284 atoms): 41 s on one H100.", "HISS single point with a search for lower states in our DFT code (284 atoms): 54 s on one H100."]}